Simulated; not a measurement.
{"formula": "TmOCl", "space_group": "R-3m", "property": "effective masses", "method": {"name": "r²SCAN+rVV10 without spin–orbit coupling or phonons, as the bare bands' conductivity masses, averaged over each edge's carriers at 300 K", "program": "Our DFT code and BoltzTraP2 26.3.1", "known_error": "We have no test with 4f electrons in the core, and in our tests against HSE06 with spin–orbit coupling, r²SCAN's mean masses were 8% off for the electrons of 12 semiconductors and 13% off for the holes of nine, which were mostly too light."}, "notes": ["A carrier's mass is the harmonic mean over directions.", "The distance to the next band is the least at one k-point, among the states within 0.1 eV of the edge.", "Real 4f levels, which are left out, can lie within the gap, and then take the place of a band edge.", "Values are capped at 50 mₑ. A heavier mass is only rough, and the interpolation's noise can make it far too light.", "Coordinates of k are in the reciprocal axes of the conventional cell.", "The remaining notes are on the crystal's structure and ground state.", "Tm is calculated as trivalent, with its 4f electrons held in the core, so their moment and levels are left out. Its PAW file is pslibrary's, regenerated with an added f projector that was set by agreement with VASP.", "Tm's empty 4f level may really lie below the conduction band, and narrow the gap.", "The gap in r²SCAN+rVV10 is usually too narrow, unless a real 4f level lies inside it."], "caution": "The crystal's structure or ground state is in some doubt; see the notes after the results.", "structure": {"cell": {"a": 3.699, "c": 27.696}, "sites": [["Tm", "6c", 0, 0, 0.2171], ["O", "6c", 0, 0, 0.1367], ["Cl", "6c", 0, 0, 0.3877]], "relaxed_in": "r²SCAN+rVV10", "starting_structure": "a calculated one from the Materials Project"}, "values": {"electron_mass_mₑ": 1.3, "electron_masses_by_direction_mₑ": {"in the ab plane": 0.87, "along c": "over 50"}, "electron_density_of_states_mass_mₑ": 4.0, "effective_density_of_conduction_states_at_300_K_per_cm3": 2e+20, "conduction_bottom_at": "near k = (0.33, 0.33, 0.5)", "distance_to_the_next_conduction_band_eV": 1.64, "hole_mass_mₑ": 2.5, "hole_masses_by_direction_mₑ": {"in the ab plane": 3.3, "along c": 1.7}, "hole_density_of_states_mass_mₑ": 4.7, "effective_density_of_valence_states_at_300_K_per_cm3": 2.5e+20, "valence_top_at": "Γ", "distance_to_the_next_valence_band_eV": 0.28}, "ground_state": {"method": "r²SCAN+rVV10", "program": "our DFT code", "energy_above_hull_meV_per_atom": 0, "magnetic_order_without_4f_moments": "none"}, "notes_on_the_results": {"notes": ["Electrons, whose edge lies at a point near k = (0.33, 0.33, 0.5): 0.87 mₑ in the ab plane and 270 along c, with a harmonic mean of 1.30. Their density-of-states mass, with all bands and valleys, is 3.99 mₑ. At the edge's own wavevector, the next band lies 1.72 eV higher. Among the states within 0.1 eV of the edge, that vertical distance falls to about 1.64 eV.", "The remaining notes are on the crystal's structure and ground state.", "Learned potentials relaxed some other structures of this formula and put them higher, and DFT didn't calculate them, so one may still be lower."]}, "run_times": {"this_property": ["Our DFT code, r²SCAN+rVV10 single point with band energies, 2 runs (6 atoms, 100 k-points): 4 s (bands at 2 k-points) and 8 s (bands at 66 k-points) on 4 vCPUs (Intel Xeon).", "Our DFT code, r²SCAN+rVV10 single point with band energies, 4 runs (6 atoms, 100 k-points): from 6 s to 10 s (both of those: bands at 320 k-points) on 16 vCPUs (Intel Xeon), summing to 33 s.", "BoltzTraP2, band interpolation and Boltzmann transport (6 atoms, 6 bands, 523 irreducible k-points): 8 s on 4 vCPUs (AMD EPYC).", "Together these used 10 vCPU-minutes."]}}